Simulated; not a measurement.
{"formula": "Sc3Mg3Rh2", "space_group": "P-62m", "property": "surface energy and work function", "of": {"face": "(1 1 -2 0)", "terminations": ["half a plane of Sc, with Sc at 1.06 Å beneath it as cut", "half a plane of Sc, with Mg at 0.13 Å beneath it as cut"]}, "method": {"name": "r²SCAN on a slab", "program": "dft", "known_error": "In our r²SCAN tests, work functions were 0.2 eV too low on average and up to 0.7 (37 faces of 16 crystals), and five elements' mean surface energies within 21% of measurement; compounds' are untested."}, "notes": ["The surface stress is rough: in our test on one face of a metal, it went from 0.8 to 1.9 N/m with the mesh and the thickness.", "The cut leaves half of one plane on each side, and a face that ends in a whole plane can have very different values.", "The cut breaks 23.8 Sc–Mg (3.03 to 3.22 Å), 9.5 Sc–Rh (2.76 Å), 4.8 Mg–Mg (3.02 Å) and 4.8 Mg–Rh (2.97 Å) bonds per nm², for the two new faces together.", "The slab's two sides differ, so its energy and stress are their means, and any pair of numbers is in the order of the terminations.", "The slab is bare and stoichiometric. A learned potential (PET-OMat) chose its cut and starting positions, from which r²SCAN relaxed it, with its middle held. A reconstruction may have been missed, and no other thickness was tried."], "structure": {"cell": {"a": 7.532, "c": 3.219}, "sites": [["Sc", "3f", 0.4271, 0, 0], ["Mg", "3g", 0.7687, 0, 0.5], ["Rh", "2d", "1/3", "2/3", 0.5]], "relaxed_in": "r²SCAN", "starting_structure": "a calculated one from the Alexandria database", "slab": {"atoms": 48, "thickness_A": 11.3, "surface_cell": {"a": 6.44, "b": 13.04, "gamma": 90.0}}}, "values": {"mean_surface_energy_J_per_m2": 1.29, "work_function_eV": [3.13, 3.39], "mean_tensile_surface_stress_averaged_over_directions_N_per_m": 0.4, "outer_atoms_move_out_from_slab_middle_A": [{"Sc": -0.3}, {"Sc": -0.3}]}, "ground_state": {"method": "r²SCAN", "program": "dft", "energy_above_hull_meV_per_atom": 61, "magnetic_order": "none"}, "notes_on_the_results": {"notes": ["Another cut of this face gives 1.26 J/m², as the mean of its two sides."]}, "run_times": {"this_property": ["The learned potential PET-OMat, first guess at the structure, which DFT may not use (8 atoms): 6 s on 4 vCPUs (AMD EPYC).", "The learned potential PET-OMat, screening and relaxations of candidate slabs, 3 runs (at most 112 atoms): from 48 s (1 face) to 2.7 min (8 faces) on 16 vCPUs (AMD EPYC), summing to 4.5 min.", "r²SCAN relaxation in a fixed cell, 5 runs (cell with vacuum): from 47 s (24 atoms, 36 k-points, 5 steps) to 7.8 min (64 atoms, 15 k-points, 13 steps) on 16 vCPUs (Intel Xeon), summing to 13 min.", "r²SCAN single point, 8 runs: from 31 s (16 atoms, 720 k-points) to 3.4 min (64 atoms, 40 k-points, cell with vacuum) on 16 vCPUs, summing to 11 min.", "r²SCAN single point, 2 runs (8 atoms): 61 s (1,344 k-points) and 3.5 min (1,530 k-points) on 4 vCPUs (Intel Xeon).", "Together these used 8.0 vCPU-hours.", "These runs were for 5 cuts of its faces together."]}}